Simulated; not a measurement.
{"material": "amorphous Si₆₄La₂₂Mg₈K₆ oxide", "nominal_atomic_percent": {"K": 2.21, "La": 8.09, "Mg": 2.94, "O": 63.24, "Si": 23.53}, "how_its_cells_were_made": "The learned potential PET-MAD-S 1.6 cooled 6 melts of about 98 atoms (starting temperature 3600 to 4400 K) at 79 to 97 K/ps, with its pressure corrected to DFT's, to 45% of their starting temperature, and then to 300 K in a few ps. VASP, in r²SCAN+rVV10 without spin, then relaxed each glass's atoms and volume at 0 K. Springs kept the hot anions from pairing. So fast a quench leaves more disorder than a real glass has, and the composition may really crystallise or unmix.", "cell": "Number 5 of 6. One cell's values scatter about the glass's.", "atoms_in_the_cell": {"K": 2, "La": 8, "Mg": 3, "O": 62, "Si": 23}, "structure": {"method": "A learned potential's quench, last relaxed in r²SCAN+rVV10 by our DFT code.", "cubic_cell_side_angstrom": 11.094, "positions_angstrom": {"K": [[6.81, 10.31, 2.94], [6.28, 3.55, 9.1]], "La": [[10.24, 10.02, 4.84], [7.23, 0.39, 6.94], [1.15, 7.07, 6.62], [7.2, 11.06, 10.6], [7.24, 7.04, 0.69], [5.06, 5.79, 3.88], [3.75, 9.49, 5.13], [10.29, 2.67, 4.94]], "Mg": [[2.0, 4.57, 2.87], [0.02, 4.3, 10.83], [10.77, 7.4, 10.05]], "O": [[5.15, 6.15, 1.3], [6.85, 3.18, 3.12], [3.76, 2.28, 9.29], [10.69, 2.54, 0.08], [3.71, 4.51, 10.71], [9.9, 6.84, 0.66], [10.17, 8.6, 6.85], [8.54, 7.67, 4.5], [0.96, 7.67, 1.93], [10.06, 9.6, 2.6], [5.58, 0.03, 9.01], [10.6, 9.45, 10.89], [8.35, 1.23, 4.38], [10.61, 2.82, 8.02], [1.55, 3.71, 9.54], [9.0, 5.09, 5.02], [9.66, 0.83, 6.74], [3.55, 10.73, 0.85], [3.32, 8.7, 2.62], [2.48, 6.38, 3.72], [1.01, 0.26, 0.5], [0.68, 0.76, 4.81], [1.46, 3.11, 4.06], [3.07, 7.97, 6.42], [1.34, 8.68, 4.41], [5.5, 8.99, 0.94], [8.37, 4.98, 7.59], [8.23, 9.85, 8.43], [10.15, 2.32, 2.73], [7.8, 9.87, 5.34], [9.08, 7.39, 8.89], [5.85, 8.17, 4.6], [8.19, 9.26, 0.72], [9.35, 0.42, 0.89], [5.88, 3.7, 0.71], [4.68, 2.15, 6.96], [2.27, 0.87, 2.7], [3.26, 0.07, 7.75], [3.0, 8.26, 0.08], [10.31, 6.2, 3.23], [8.34, 1.52, 8.89], [2.68, 2.23, 0.51], [10.81, 0.44, 9.18], [8.28, 2.79, 0.9], [7.61, 5.57, 10.02], [0.98, 4.77, 7.01], [3.79, 4.23, 2.29], [7.54, 7.82, 6.88], [5.31, 9.96, 6.78], [7.59, 5.97, 2.8], [1.72, 9.96, 9.54], [6.31, 1.16, 1.34], [1.48, 7.47, 9.1], [0.73, 5.11, 1.39], [3.96, 8.89, 8.89], [3.27, 1.28, 4.97], [6.49, 5.62, 5.68], [10.31, 5.36, 9.45], [7.54, 3.17, 5.8], [4.39, 3.81, 4.91], [5.8, 1.47, 4.8], [2.0, 2.36, 7.36]], "Si": [[7.17, 2.29, 4.42], [0.47, 10.64, 10.26], [8.81, 5.72, 8.99], [4.48, 2.32, 5.33], [1.89, 1.56, 4.1], [2.55, 8.56, 9.64], [2.9, 3.18, 10.32], [3.38, 1.68, 7.83], [9.73, 2.04, 1.21], [4.59, 4.68, 1.0], [2.41, 0.75, 1.11], [10.99, 6.45, 1.77], [9.63, 9.89, 1.12], [8.8, 6.22, 3.81], [6.8, 2.66, 1.54], [4.55, 10.21, 8.18], [0.99, 3.51, 7.96], [1.97, 7.83, 3.17], [7.76, 4.81, 6.09], [3.93, 9.13, 1.1], [9.84, 1.38, 8.27], [8.77, 8.52, 7.72], [7.27, 8.33, 5.35]]}}, "density": {"method": "The volume that VASP's r²SCAN+rVV10 gave after the learned potential's quench.", "known_error": "It was 4% from the measured density (root mean square) in 45 oxide glasses and dense films.", "g_per_cm3": 3.53}, "thermal_conductivity": {"method": "Calculated by the harmonic theory of Allen and Feldman, in r²SCAN+rVV10 without spin, by our plane-wave PAW DFT code. That relaxed the cell's atoms again at its volume, to 0.003 eV/Å, and found its force constants by perturbation theory, at 500 eV and Γ. They were interpolated to 4×4×4 wavevectors, with the long-ranged forces of the Born charges. A mode's diffusivity sums its couplings to the others by the heat flux, and we gave that sum's delta function a Gaussian's standard deviation of 1.3 meV, which is four spacings of the lower half of the modes. The modes have Bose–Einstein statistics, and the structure is frozen at every temperature. Anharmonicity, the long free paths of sound waves, any electrons' heat and a film's interfaces are left out.", "known_error": "It usually reads low, and it failed its check on films. For about 55 bulk oxide glasses at room temperature, it gave a median 0.8 of the measured value, and 0.65 to 1.1 for eight in ten. About a quarter of those were measured as diffusivities, which we multiplied by our own heat capacities. For 19 oxide and nitride films the median was 0.8 too, but that range was 0.5 to 1.6, and it predicted the changes between one laboratory's films no better than assuming none. In–Zn and In–Ga–Zn oxides read 0.45 to 0.75, and no oxide of Hf or Zr could be checked. Other temperatures are nearly unchecked, and the cold values can be much lower still, as Si₃N₄'s was at 100 K.", "at_300_k_w_per_m_k": 0.674, "along_x_y_and_z_at_300_k_w_per_m_k": [0.676, 0.584, 0.762], "by_temperature_w_per_m_k": {"100 K": 0.357, "150 K": 0.482, "200 K": 0.568, "250 K": 0.628, "300 K": 0.674, "400 K": 0.736, "500 K": 0.776, "600 K": 0.801}}, "dielectric_response": {"method": "Perturbation theory in r²SCAN+rVV10 by our DFT code, on a shifted 2×2×2 mesh, with the ions' part from the harmonic modes at Γ. One soft mode can dominate that part in a cell.", "known_error": "These weren't themselves checked against measurements. In 356 oxide cells both constants were a median 2% above those of a method in VASP, whose static constant erred by about 25% against measured oxides. That one was 1.6 to 1.8 times too high for five of nine films with much La or Zr, and only 0.4 to 0.6 of the four highest measured constants, those of Nb₂O₅, SrTa₂O₆, LaLuO₃ and a bismuth borate.", "electronic_dielectric_constant": 2.77, "static_dielectric_constant": 9.12, "mean_born_charges_e": {"K": 1.2, "La": 3.87, "Mg": 2.07, "O": -1.84, "Si": 3.23}}, "run_times": ["r²SCAN+rVV10 relaxation, perturbation theory with a field and Allen–Feldman sums in our DFT code (98 atoms): 484 s on 16 vCPUs (AMD EPYC)."]}